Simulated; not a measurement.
{"reaction": "GaH3 + HF → GaH2F + H2", "what": "Exchange of H in gallium trihydride with HF, in the gas", "about": "Each species is calculated as one uncharged molecule in vacuum, in its lowest form found, whatever its form in a real solid, liquid or vapour. Molecules are chosen to fill series, and some have never been made.", "series": ["Exchange of H in MH3 with HF, in the gas", "Exchange of X in GaX3 with HF, in the gas", "Exchange of H in GaH3 with a co-reactant, in the gas"], "method": {"program": "The DFT code, in Gaussian basis sets, with all electrons and scalar relativity (X2C).", "structures": "Shapes, conformers and spins were searched with the learned potential OrbMol-v2. The lowest few of each spin were then relaxed in PBE0-D3(BJ), which also gave the harmonic vibrations. That used x2c-TZVPPall on C and H, and the energies' basis on other atoms.", "energies": "Single points on those structures, each with a search for lower electronic states, in x2c-TZVPPall (quadruple zeta from K on) with added diffuse functions, and with no counterpoise correction. Open shells are unrestricted, and so is a singlet where that lowers it. Each species has the spin that is lowest in ωB97M-V, which is the main method. ωB97M(2) is a double hybrid.", "CCSD(T)": "On restricted Hartree–Fock orbitals, in x2c-TZVPPall, plus MP2's change on going to x2c-QZVPPall with added diffuse functions. Hf to Hg instead have cc-pwCVTZ-PP and cc-pwCVQZ-PP, with core potentials. The valence is correlated, with any shells just under it, and the rest is frozen. It isn't extrapolated to a complete basis.", "thermal_terms": "An ideal gas at 1 bar, of rigid rotors with PBE0-D3(BJ)'s unscaled harmonic vibrations. The entropy of modes under about 100 cm⁻¹ is damped by Grimme's formula. Only one conformer counts, so entropies and free energies of floppy molecules are rough. All the methods share these terms, and the spin–orbit shift.", "charges_and_bond_orders": "Intrinsic charges and spin populations come from the DFT code's own form of intrinsic atomic orbitals, and bond orders are Wiberg–Mayer indices in similar orbitals.", "spin_orbit_coupling": "Only degenerate radicals' first-order lowering is counted, from their PBE0 orbitals, or for a free atom from the DFT code's built-in PBE atom."}, "check_against_measurements": "On 30 measured exchange enthalpies (nearly all the mean, per ligand, of replacing all of a centre's halides, methyls or hydrides with HF or water), ωB97M-V is off by a mean of 5 kJ/mol (11%), and passes the marks that were set beforehand. Its changes between like molecules are 19% off, and 58 of the 58 clear ones have the right sign. The other methods' mean errors are PBE0-D3(BJ) 15% on 32, r²SCAN-D4 10% on 32, ωB97M(2) 9.7%, CCSD(T) 7.6%. Cases that the two ωB97M functionals were probably fitted to don't count for those.", "check_of_the_search": "Of 139 random reactions that were searched again, with 2.5 times the effort and other random starts, 0 of 263 species and 2 of 32 saddles came out over 4 kJ/mol lower. The largest fall in a barrier was 41 kJ/mol (13%). The reaction enthalpies moved by a mean of 0.1 kJ/mol (0.04%). That leaves out 1 whose repeat hadn't ended.", "products_less_reactants": {"enthalpy_at_298_K_kJ_per_mol": {"ωB97M-V": -83.8, "PBE0-D3(BJ)": -79.1, "r²SCAN-D4": -93.3, "ωB97M(2)": -86.3, "CCSD(T)": -83.4}, "agreement": "The 5 values agree on its sign. They span 14 kJ/mol, or 17% of ωB97M-V's.", "its_parts_kJ_per_mol": {"ωB97M-V electronic energy": -76.7, "spin–orbit shift": 0.0, "PBE0-D3(BJ) zero-point energy": -7.9, "heating to 298 K": 0.8}, "PBE0-D3(BJ)_entropy_at_298_K_J_per_mol_K": -8, "ωB97M-V_Gibbs_energy_at_1_bar_kJ_per_mol": {"298 K": -81, "500 K": -80, "700 K": -79}, "D3(BJ)_dispersion's_part_of_PBE0's_value_kJ_per_mol": -0.1}, "barrier": {"path": "One step, in the reactant's spin, in which one molecule of the co-reactant binds to the centre, and passes a hydrogen to the leaving ligand's donor atom. No other mechanism was searched, and one may be faster. Any complex of the two reactants isn't calculated here. Where a Lewis acid meets a base such as NH3 or H2O, the barrier from their complex can be higher by 100 kJ/mol or more.", "search": "It's the lowest found in 16 tries with the learned potential OrbMol-v2, refined in PBE0-D3(BJ). It was followed downhill to both sides in PBE0-D3(BJ) too.", "check_against_measurements": "This kind of step is unchecked, as the check had no such case. A check on 9 measured activation energies (of β-hydride elimination from alkyls of B, Al and Ga, and of the decay of SiH4, Si2H6 and GeH4) missed its marks, as only 5 gave a saddle in PBE0. With ωB97M-V added for such saddles, 9 of the same cases give one, and ωB97M-V is off by a mean of 10 kJ/mol (6.3%), and most on Si2H6, whose saddle lies under its products. Its changes between like molecules are 83% off, and too few are clear for a verdict.", "from_the_separate_reactants_to_the_saddle_without_tunnelling": {"enthalpy_at_298_K_kJ_per_mol": {"ωB97M-V": 17.2, "PBE0-D3(BJ)": 9.5, "r²SCAN-D4": -5.5, "ωB97M(2)": 18.7, "CCSD(T)": 23.6}, "agreement": "The 5 values disagree on its sign. They span 29 kJ/mol, or 169% of ωB97M-V's.", "its_parts_kJ_per_mol": {"ωB97M-V electronic energy": 21.1, "spin–orbit shift": 0.0, "PBE0-D3(BJ) zero-point energy": 3.1, "heating to 298 K": -6.9}, "PBE0-D3(BJ)_entropy_at_298_K_J_per_mol_K": -123, "ωB97M-V_Gibbs_energy_at_1_bar_kJ_per_mol": {"298 K": 54, "500 K": 79, "700 K": 105}, "D3(BJ)_dispersion's_part_of_PBE0's_value_kJ_per_mol": -2.4}, "saddle_in_PBE0-D3(BJ)": {"imaginary_wavenumber_cm⁻¹": 1043, "breaking": [{"bond": "F–H", "length_Å": 1.183, "order": 0.33}, {"bond": "Ga–H", "length_Å": 1.763, "order": 0.46}], "forming": [{"bond": "H–H", "length_Å": 1.026, "order": 0.39}, {"bond": "Ga–F", "length_Å": 2.013, "order": 0.34}], "moving_hydrogen's_intrinsic_charge_e": 0.32, "centre's_intrinsic_charge_e": 0.68, "atoms_Å": "Ga 0.000 0.000 0.000; H 0.557 0.473 -1.350; H 1.328 -0.338 1.110; H -1.239 -0.809 0.408; F 0.243 1.489 1.334; H 0.990 0.575 1.431"}}, "rates": {"method": "Transition-state theory for this one path, with no tunnelling or recrossing, for a free precursor molecule in 100 Pa of the co-reactant. It's capped where the step or its reverse would outrun the collisions of hard spheres 5 Å across. Where the two bind by over about 90 kJ/mol, most of the precursor can be held as their complex, and reacts more slowly than this. It's the forward rate alone, in the high-pressure limit, so a small molecule at a reactor's pressure can be far slower, and a surface far faster. The rates aren't checked against measurements, and an error of 10 kJ/mol changes one 8-fold at 300 °C. The methods share their entropies, whose error can be tenfold too, and isn't in the spread.", "200 °C": {"log10_of_the_rate_per_s": {"ωB97M-V": 1.6, "PBE0-D3(BJ)": 2.5, "r²SCAN-D4": 4.1, "ωB97M(2)": 1.5, "CCSD(T)": 0.9}, "spread_across_methods_in_powers_of_ten": 3.2, "in_ωB97M-V": {"set_by": "the saddle", "ΔH_kJ_per_mol": 16, "log10_of_the_prefactor_of_exp(−ΔH/RT)_per_s": 3.4}}, "300 °C": {"log10_of_the_rate_per_s": {"ωB97M-V": 2.0, "PBE0-D3(BJ)": 2.7, "r²SCAN-D4": 4.1, "ωB97M(2)": 1.9, "CCSD(T)": 1.4}, "spread_across_methods_in_powers_of_ten": 2.7, "in_ωB97M-V": {"set_by": "the saddle", "ΔH_kJ_per_mol": 15, "log10_of_the_prefactor_of_exp(−ΔH/RT)_per_s": 3.4}}, "400 °C": {"log10_of_the_rate_per_s": {"ωB97M-V": 2.3, "PBE0-D3(BJ)": 2.9, "r²SCAN-D4": 4.0, "ωB97M(2)": 2.2, "CCSD(T)": 1.8}, "spread_across_methods_in_powers_of_ten": 2.3, "in_ωB97M-V": {"set_by": "the saddle", "ΔH_kJ_per_mol": 15, "log10_of_the_prefactor_of_exp(−ΔH/RT)_per_s": 3.5}}}, "species": [{"species": "GaH3", "name": "gallium trihydride", "formula": "H3Ga", "spin": "singlet", "starts_relaxed": {"by the learned potential": 16, "by DFT, until clearly higher": 3}, "in_PBE0-D3(BJ)": {"bonds_to_the_centre": [{"ligand": "H", "count": 3, "distances_Å": {"Ga–H": 1.554}, "bond_order": 0.95, "relaxed_force_constant_N_per_m": 228, "ligand's_intrinsic_charge_e": -0.16}], "angles_degrees": {"H–Ga–H": [120]}, "centre's_charge_e": {"intrinsic": 0.47, "Bader": 1.18}, "dipole_moment_D": 0.0, "highest_filled_level_eV": -8.59, "orbital_gap_eV": 6.77, "zero_point_energy_kJ_per_mol": 49.2, "entropy_at_298_K_J_per_mol_K": 218, "strongest_harmonic_infrared_bands_[cm⁻¹,km/mol]": [[732, 157], [766, 275], [1989, 496]], "atoms_Å": "Ga 0.000 0.000 0.000; H 0.301 0.939 -1.200; H 1.107 -0.299 1.048; H -1.408 -0.639 0.152"}}, {"species": "HF", "name": "hydrogen fluoride", "formula": "HF", "smiles": "F", "spin": "singlet"}, {"species": "GaH2F", "name": "fluorodihydridogallium", "formula": "H2FGa", "spin": "singlet", "starts_relaxed": {"by the learned potential": 16, "by DFT, until clearly higher": 3}, "in_PBE0-D3(BJ)": {"bonds_to_the_centre": [{"ligand": "H", "count": 2, "distances_Å": {"Ga–H": 1.54}, "bond_order": 0.92, "relaxed_force_constant_N_per_m": 242, "ligand's_intrinsic_charge_e": -0.16}, {"ligand": "F", "count": 1, "distances_Å": {"Ga–F": 1.752}, "bond_order": 0.7, "relaxed_force_constant_N_per_m": 393, "ligand's_intrinsic_charge_e": -0.58}], "angles_degrees": {"F–Ga–H": [113], "H–Ga–H": [133]}, "centre's_charge_e": {"intrinsic": 0.9, "Bader": 1.44}, "dipole_moment_D": 2.35, "highest_filled_level_eV": -9.0, "orbital_gap_eV": 7.35, "zero_point_energy_kJ_per_mol": 39.8, "entropy_at_298_K_J_per_mol_K": 253, "strongest_harmonic_infrared_bands_[cm⁻¹,km/mol]": [[522, 63], [641, 108], [661, 156], [737, 32], [2047, 198]], "atoms_Å": "Ga 0.000 0.000 0.000; H 1.505 -0.113 0.305; H -0.959 -0.807 -0.895; F -0.783 1.320 0.846"}}, {"species": "H2", "name": "hydrogen", "formula": "H2", "smiles": "[H][H]", "spin": "singlet"}], "run_times": ["search over shapes, conformers and spins, with the learned potential OrbMol-v2, 4 runs (2 to 4 atoms): 10 to 19 s each on 4 vCPUs (AMD EPYC).", "PBE0-D3(BJ) relaxations and vibrations, in the DFT code, 4 runs (2 to 4 atoms): 3 to 57 s each on 4 vCPUs (AMD EPYC).", "single points in four functionals, with PBE0's charges and bond orders, in the DFT code, 5 runs (2 to 6 atoms): 9 to 35 s each on 4 vCPUs (AMD EPYC).", "CCSD(T) in a triple-zeta basis, and MP2 in a quadruple-zeta one, in the DFT code, 4 runs (2 to 4 atoms): 3 to 8 s each on 4 vCPUs (AMD EPYC).", "search for the saddle point, with the learned potential OrbMol-v2 (6 atoms): 57 s on 4 vCPUs (AMD EPYC).", "PBE0-D3(BJ) saddle search and vibrations, in the DFT code (6 atoms): 95 s on 4 vCPUs (AMD EPYC).", "CCSD(T) in a triple-zeta basis, and MP2 in a quadruple-zeta one, in the DFT code (6 atoms): 10 s on 8 vCPUs (AMD EPYC)."]}